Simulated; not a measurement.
{"material": "amorphous Zr₀.₆Ti₀.₄O₂ on monolayer MoS₂", "family": "amorphous insulators on monolayer channels", "design": {"channel": "MoS2", "host": "Zr", "guest": "Ti", "share": 0.4, "nitrogen": 0}, "what": "one periodic stack of amorphous Zr₀.₆Ti₀.₄O₂ and monolayer MoS₂, with two interfaces", "formula": "Mo12Ti15Zr22H8O78S24", "method": "A stack is periodic, with one perfect trigonal prismatic sheet of 12 formula units between the two faces of a film of the insulator. The film was melted and quenched alone by the learned potential PET-MAD, with every mass set to 25 u, and four hydrogens on each face, which extra anions balance (two H₂O in an oxide). Restraints kept it within 21 Å, the anions apart, and each hydrogen on an anion near its face. That potential, with D3's dispersion, laid the sheet on the film and set the stack's height. Then r²SCAN+rVV10 relaxed its atoms for up to about eight steps at Γ, and r²SCAN at one other k-point lined up the sheet and the film's middle by the potentials at their atoms. The insulator's edges are medians over 6 cells of the glass alone, which PET-MAD quenched and r²SCAN relaxed. They are from PBE0 with 1/ε∞ of exact exchange, in one snapshot of PET-MAD's zero-point and 300 K vibrations. The sheet is cut from the 2H crystal, as r²SCAN+rVV10 relaxes that. Its edges are the free sheet's in HSE06, each moved as spin–orbit coupling moves r²SCAN's. The code is our DFT code, but for the crystal, the spin–orbit shifts and the glass's ε∞, which are VASP's.", "check_against_measurements": {"summary": "This method failed its check, against 20 barriers for holes by photoemission on MoS₂ and WS₂ of one or more layers. A change of insulator was 1.31 eV off (root mean square), where 0.5 was allowed and predicting no change gives 1.28. The values were 1.0 eV off, and the worst, one each of TiO₂ and ZnO, 2.5 eV. Three changes of channel on silica were 0.95 eV off, against 0.57. Six conduction edges by internal photoemission were from 0.4 eV too low to 1.4 eV too high. These figures are from before hydrogen was tethered to the anions in the melt. The channel's gap, which the barrier for electrons subtracts, is unchecked, as are the density, the permittivity and the bonds.", "properties": {}}, "caveats": ["The barriers rest on the dipoles of the film's faces, which the potential and the assumed amount of hydrogen set, and the standard errors leave that out. The potential feels no long-range field, and nothing keeps a film unpolarised. So a stack's barriers are for the film's middle, between faces whose own can differ by 2 eV. An insulator that is grown on a sheet may meet it quite differently, and its screening of the sheet's gap isn't included.", "A stack has a gap if r²SCAN gives it over 0.3 eV at its one k-point. The others are averaged in, and the mean is unsound if they are the majority.", "By our own rule, a cell is partly crystallised if its cations' strongest Bragg peak is over half a perfect crystal's. Glassy ones have 0.15 to 0.4 of it, and some lie between.", "The hybrid's gaps of these glasses can miss those of real films by about 2 eV either way. Silica's is 9.9 eV against a measured 8.9 (Afanas'ev and Stesmans, 2000).", "The quick quench leaves defects in some films, such as molecules of water, or silicon with under four anions."], "against_photoemission": "This very pair wasn't compared. In the check's ZrO₂ on monolayer MoS₂, the barrier for holes is 1.51 eV below one group's measured value. In the check's ZrO₂ on multilayer MoS₂, the barrier for holes is 0.23 eV above one group's measured value. Those two groups' measurements conflict by about 1.7 eV, once the calculated change with thickness is allowed for. This design may miss by another amount.", "this_stack": {"electron_barrier_ev": 0.498, "hole_barrier_ev": 2.407, "r2scan_gap_at_one_k_point_ev": 1.679}, "mean_of_all_stacks": {"electron_barrier_ev": 1.187, "hole_barrier_ev": 1.716, "percent_with_a_gap": 100.0}, "partly_crystallised": false, "strongest_bragg_peak_of_the_cations": 0.273, "closest_pair_across_without_hydrogen": {"atoms": "S–O", "angstrom": 2.89}, "hydrogens_on_no_anion": 0, "oxygens_with_two_or_more_hydrogens": 0, "quench_ps": 14.4, "structure_from_learned_potential": {"lattice_angstrom": [[11.0, 0.0, 0.0], [-5.5, 9.526, 0.0], [0.0, 0.0, 23.651]], "sites_fractional": [["Mo", 0.1621, 0.6667, 0.0719], ["S", 0.8275, 0.333, 0.0076], ["S", 0.8281, 0.3335, 0.1385], ["Mo", 0.3283, 0.0006, 0.0713], ["S", 0.9953, 0.6661, 0.0062], ["S", 0.9961, 0.6679, 0.1379], ["Mo", 0.1623, 0.1674, 0.0717], ["S", 0.8291, 0.8335, 0.0064], ["S", 0.8295, 0.8336, 0.1378], ["Mo", 0.3298, 0.5003, 0.0725], ["S", 0.9954, 0.1674, 0.0064], ["S", 0.9961, 0.1668, 0.138], ["Mo", 0.495, 0.8323, 0.0722], ["S", 0.1633, 0.5001, 0.0072], ["S", 0.163, 0.5012, 0.1382], ["Mo", 0.4948, 0.3347, 0.0711], ["S", 0.1616, 0.0005, 0.0058], ["S", 0.1624, 0.0013, 0.1371], ["Mo", 0.6624, 0.6672, 0.0722], ["S", 0.328, 0.3343, 0.0059], ["S", 0.329, 0.3335, 0.1376], ["Mo", 0.8298, 0.9998, 0.0721], ["S", 0.4956, 0.6664, 0.0066], ["S", 0.496, 0.6672, 0.1382], ["Mo", 0.6612, 0.1671, 0.0725], ["S", 0.3287, 0.8331, 0.0059], ["S", 0.3285, 0.8338, 0.1371], ["Mo", 0.8287, 0.5006, 0.0725], ["S", 0.4959, 0.1676, 0.0058], ["S", 0.4942, 0.1695, 0.1364], ["Mo", 0.9956, 0.8336, 0.0718], ["S", 0.6633, 0.5016, 0.0064], ["S", 0.6611, 0.5001, 0.1377], ["Mo", 0.9955, 0.3334, 0.0726], ["S", 0.6617, 0.9997, 0.0074], ["S", 0.6627, 0.9999, 0.1376], ["O", 0.6862, 0.5424, 0.8654], ["Ti", 0.0955, 0.7569, 0.5094], ["O", 0.5916, 0.4429, 0.3483], ["O", 0.2899, 0.6216, 0.4311], ["O", 0.0745, 0.612, 0.5549], ["O", 0.2294, 0.8098, 0.7609], ["Zr", 0.7202, 0.4991, 0.7908], ["Zr", 0.0453, 0.4916, 0.8373], ["O", 0.3081, 0.9916, 0.3836], ["O", 0.361, 0.5639, 0.7141], ["Zr", 0.0804, 0.5152, 0.4032], ["O", 0.4857, 0.0301, 0.8628], ["Zr", 0.7575, 0.5099, 0.6288], ["O", 0.6015, 0.679, 0.5302], ["O", 0.5147, 0.9536, 0.4507], ["O", 0.6216, 0.7806, 0.4218], ["Ti", 0.7356, 0.2348, 0.4059], ["Zr", 0.3865, 0.7751, 0.7176], ["Zr", 0.0219, 0.6827, 0.7216], ["Zr", 0.8004, 0.877, 0.7053], ["O", 0.8027, 0.018, 0.7599], ["O", 0.9518, 0.7015, 0.6422], ["Zr", 0.9955, 0.2044, 0.764], ["O", 0.3401, 0.5254, 0.5197], ["O", 0.1338, 0.3778, 0.3813], ["O", 0.9855, 0.3753, 0.9049], ["O", 0.3075, 0.2377, 0.3858], ["Ti", 0.2154, 0.8313, 0.33], ["O", 0.9428, 0.2617, 0.6845], ["O", 0.2084, 0.8949, 0.2594], ["Zr", 0.8869, 0.6382, 0.3588], ["O", 0.1493, 0.4291, 0.6145], ["O", 0.1833, 0.9784, 0.4756], ["Ti", 0.3885, 0.0064, 0.4534], ["O", 0.7571, 0.0809, 0.8799], ["O", 0.2166, 0.6782, 0.8614], ["O", 0.4644, 0.5, 0.4234], ["O", 0.7767, 0.2351, 0.4877], ["O", 0.1262, 0.428, 0.7758], ["O", 0.4121, 0.1068, 0.5303], ["Ti", 0.5501, 0.9936, 0.3022], ["O", 0.1243, 0.1865, 0.4696], ["O", 0.049, 0.0505, 0.5595], ["O", 0.1594, 0.6192, 0.6919], ["Zr", 0.4551, 0.7412, 0.4802], ["O", 0.5636, 0.525, 0.6367], ["Ti", 0.1703, 0.0053, 0.779], ["O", 0.9165, 0.9514, 0.4371], ["O", 0.4823, 0.8124, 0.5673], ["O", 0.171, 0.2822, 0.7012], ["Ti", 0.1736, 0.4552, 0.6959], ["O", 0.5301, 0.4156, 0.742], ["Zr", 0.8255, 0.9623, 0.3561], ["O", 0.9338, 0.7742, 0.5322], ["O", 0.3837, 0.3084, 0.4924], ["O", 0.9964, 0.0038, 0.664], ["Zr", 0.1302, 0.0401, 0.3963], ["Ti", 0.6703, 0.8605, 0.5892], ["O", 0.7635, 0.9492, 0.5242], ["O", 0.2983, 0.8324, 0.5035], ["O", 0.609, 0.2975, 0.6538], ["O", 0.8324, 0.3806, 0.593], ["O", 0.9402, 0.5797, 0.8023], ["O", 0.8297, 0.1291, 0.406], ["O", 0.6047, 0.0988, 0.5839], ["O", 0.8198, 0.5015, 0.7091], ["O", 0.5801, 0.7715, 0.6896], ["Zr", 0.9122, 0.1346, 0.4871], ["O", 0.7837, 0.7926, 0.6189], ["O", 0.6228, 0.1235, 0.7204], ["O", 0.3918, 0.904, 0.6619], ["Ti", 0.4861, 0.3419, 0.4068], ["O", 0.644, 0.4429, 0.5481], ["O", 0.1815, 0.9153, 0.5879], ["O", 0.845, 0.5702, 0.2809], ["O", 0.8734, 0.2702, 0.8036], ["O", 0.3412, 0.1124, 0.7379], ["O", 0.0204, 0.0672, 0.3356], ["O", 0.4508, 0.6202, 0.3011], ["O", 0.0362, 0.6645, 0.4458], ["O", 0.7829, 0.7607, 0.3353], ["O", 0.218, 0.953, 0.8444], ["O", 0.0092, 0.8534, 0.7455], ["Ti", 0.2342, 0.1325, 0.5267], ["O", 0.0986, 0.1137, 0.798], ["Zr", 0.2557, 0.3973, 0.446], ["Zr", 0.745, 0.191, 0.6515], ["O", 0.762, 0.6207, 0.428], ["Zr", 0.6342, 0.2568, 0.5307], ["O", 0.746, 0.0023, 0.6419], ["O", 0.0531, 0.8426, 0.36], ["O", 0.0582, 0.3933, 0.486], ["O", 0.4798, 0.873, 0.7896], ["O", 0.3861, 0.839, 0.3244], ["O", 0.6911, 0.9578, 0.2981], ["O", 0.5, 0.0331, 0.2348], ["O", 0.623, 0.1521, 0.3461], ["Zr", 0.6714, 0.1014, 0.808], ["Ti", 0.0247, 0.4279, 0.5603], ["Ti", 0.5384, 0.576, 0.7066], ["O", 0.2807, 0.2682, 0.59], ["O", 0.0938, 0.6401, 0.3376], ["Zr", 0.5813, 0.6266, 0.3571], ["Zr", 0.4587, 0.4595, 0.5564], ["O", 0.8594, 0.4177, 0.3891], ["O", 0.9387, 0.2174, 0.5692], ["Ti", 0.3129, 0.8551, 0.8323], ["Zr", 0.3929, 0.9376, 0.5818], ["Ti", 0.9999, 0.8779, 0.6035], ["O", 0.7153, 0.6754, 0.7433], ["Zr", 0.0777, 0.1996, 0.6239], ["O", 0.5612, 0.2311, 0.4428], ["O", 0.6285, 0.2825, 0.7966], ["Ti", 0.5232, 0.2333, 0.7268], ["Zr", 0.7762, 0.7655, 0.4788], ["H", 0.1256, 0.8986, 0.249], ["H", 0.4003, 0.0011, 0.2316], ["H", 0.4003, 0.6707, 0.2978], ["H", 0.7517, 0.5124, 0.2665], ["H", 0.9123, 0.277, 0.9019], ["H", 0.6763, 0.5533, 0.9051], ["H", 0.6982, 0.0177, 0.9089], ["H", 0.4669, 0.0967, 0.8813]]}, "structure_after_r2scan": {"lattice_angstrom": [[11.0, 0.0, 0.0], [-5.5, 9.526, 0.0], [0.0, 0.0, 23.651]], "sites_fractional": [["Mo", 0.1547, 0.6941, 0.0721], ["S", 0.821, 0.3609, 0.007], ["S", 0.821, 0.3607, 0.1389], ["Mo", 0.3216, 0.0276, 0.0718], ["S", 0.9879, 0.6935, 0.006], ["S", 0.9886, 0.6945, 0.1385], ["Mo", 0.155, 0.1945, 0.0723], ["S", 0.8216, 0.8608, 0.006], ["S", 0.8222, 0.8612, 0.1385], ["Mo", 0.3217, 0.528, 0.0726], ["S", 0.9885, 0.1945, 0.0066], ["S", 0.9884, 0.1941, 0.1386], ["Mo", 0.4882, 0.8606, 0.0723], ["S", 0.155, 0.5275, 0.0068], ["S", 0.1549, 0.528, 0.1386], ["Mo", 0.4876, 0.3613, 0.0716], ["S", 0.1546, 0.0276, 0.006], ["S", 0.1549, 0.0274, 0.138], ["Mo", 0.6551, 0.6951, 0.0725], ["S", 0.3207, 0.3615, 0.006], ["S", 0.3218, 0.361, 0.1383], ["Mo", 0.8225, 0.0275, 0.0722], ["S", 0.4882, 0.6943, 0.0063], ["S", 0.4884, 0.6947, 0.1387], ["Mo", 0.6546, 0.1945, 0.0726], ["S", 0.3216, 0.8605, 0.0058], ["S", 0.3213, 0.8603, 0.1375], ["Mo", 0.8217, 0.5277, 0.0727], ["S", 0.4884, 0.1944, 0.0057], ["S", 0.4875, 0.1959, 0.1375], ["Mo", 0.9881, 0.8605, 0.0721], ["S", 0.6557, 0.5289, 0.0066], ["S", 0.6541, 0.5274, 0.1383], ["Mo", 0.988, 0.3609, 0.0726], ["S", 0.6545, 0.0274, 0.007], ["S", 0.6565, 0.0276, 0.1379], ["O", 0.6852, 0.532, 0.8647], ["Ti", 0.0964, 0.7481, 0.508], ["O", 0.5868, 0.4298, 0.3474], ["O", 0.293, 0.6127, 0.4312], ["O", 0.0714, 0.601, 0.5529], ["O", 0.2326, 0.801, 0.7606], ["Zr", 0.722, 0.4894, 0.7905], ["Zr", 0.049, 0.483, 0.8381], ["O", 0.3113, 0.9854, 0.3841], ["O", 0.3624, 0.5545, 0.7141], ["Zr", 0.0864, 0.5092, 0.4016], ["O", 0.4879, 0.0237, 0.862], ["Zr", 0.7603, 0.5022, 0.6284], ["O", 0.6029, 0.6689, 0.53], ["O", 0.5167, 0.9444, 0.4515], ["O", 0.6237, 0.7719, 0.4217], ["Ti", 0.7403, 0.2286, 0.4065], ["Zr", 0.3883, 0.7652, 0.7179], ["Zr", 0.0237, 0.6725, 0.722], ["Zr", 0.8024, 0.8652, 0.7059], ["O", 0.8052, 0.007, 0.7593], ["O", 0.955, 0.6932, 0.6421], ["Zr", 0.9966, 0.1942, 0.7641], ["O", 0.341, 0.5154, 0.5201], ["O", 0.1362, 0.3692, 0.3807], ["O", 0.9864, 0.3644, 0.9045], ["O", 0.3057, 0.2308, 0.3871], ["Ti", 0.222, 0.8305, 0.3283], ["O", 0.9442, 0.2513, 0.6841], ["O", 0.2184, 0.9052, 0.2596], ["Zr", 0.8948, 0.6357, 0.3593], ["O", 0.1496, 0.4193, 0.6142], ["O", 0.1848, 0.9697, 0.4756], ["Ti", 0.3914, 0.9989, 0.4536], ["O", 0.7583, 0.0672, 0.8789], ["O", 0.2194, 0.6701, 0.8606], ["O", 0.4693, 0.4907, 0.4252], ["O", 0.7791, 0.2265, 0.488], ["O", 0.1274, 0.418, 0.7757], ["O", 0.4138, 0.0979, 0.5303], ["Ti", 0.5569, 0.9973, 0.2996], ["O", 0.1248, 0.1767, 0.4704], ["O", 0.0469, 0.0397, 0.5593], ["O", 0.1603, 0.6085, 0.6923], ["Zr", 0.4573, 0.7318, 0.4804], ["O", 0.5648, 0.5152, 0.6366], ["Ti", 0.1716, 0.9952, 0.779], ["O", 0.9175, 0.9426, 0.4366], ["O", 0.4846, 0.8042, 0.5667], ["O", 0.1714, 0.272, 0.7011], ["Ti", 0.1744, 0.4448, 0.6961], ["O", 0.5315, 0.4049, 0.7411], ["Zr", 0.8249, 0.955, 0.3548], ["O", 0.9348, 0.7642, 0.5314], ["O", 0.3825, 0.2968, 0.493], ["O", 0.9992, 0.9927, 0.664], ["Zr", 0.1296, 0.0323, 0.3965], ["Ti", 0.6717, 0.8512, 0.5895], ["O", 0.7635, 0.9389, 0.5239], ["O", 0.299, 0.8228, 0.5034], ["O", 0.611, 0.2884, 0.6536], ["O", 0.8333, 0.3709, 0.5931], ["O", 0.9413, 0.5674, 0.8017], ["O", 0.8321, 0.121, 0.4062], ["O", 0.6052, 0.0887, 0.5844], ["O", 0.8209, 0.4928, 0.7086], ["O", 0.5832, 0.7614, 0.6891], ["Zr", 0.9134, 0.1245, 0.4872], ["O", 0.7862, 0.7834, 0.6185], ["O", 0.624, 0.1131, 0.72], ["O", 0.3919, 0.8914, 0.6612], ["Ti", 0.486, 0.3315, 0.4069], ["O", 0.6455, 0.4333, 0.5484], ["O", 0.1838, 0.9095, 0.5869], ["O", 0.848, 0.5567, 0.2838], ["O", 0.8736, 0.2592, 0.8028], ["O", 0.3421, 0.1004, 0.7373], ["O", 0.0206, 0.0598, 0.336], ["O", 0.4513, 0.6211, 0.3075], ["O", 0.0377, 0.6596, 0.4434], ["O", 0.7865, 0.7549, 0.3352], ["O", 0.22, 0.9442, 0.8439], ["O", 0.0103, 0.8424, 0.7457], ["Ti", 0.2345, 0.1223, 0.5274], ["O", 0.1006, 0.1042, 0.7978], ["Zr", 0.2565, 0.3871, 0.4459], ["Zr", 0.7461, 0.1813, 0.6514], ["O", 0.7643, 0.6143, 0.4266], ["Zr", 0.6364, 0.2476, 0.5314], ["O", 0.7506, 0.9936, 0.6415], ["O", 0.0586, 0.8388, 0.3583], ["O", 0.0613, 0.3838, 0.4853], ["O", 0.4824, 0.8651, 0.7891], ["O", 0.3947, 0.8417, 0.3221], ["O", 0.6964, 0.9581, 0.2961], ["O", 0.5063, 0.0472, 0.235], ["O", 0.6239, 0.1476, 0.3475], ["Zr", 0.6722, 0.092, 0.8082], ["Ti", 0.026, 0.4174, 0.5596], ["Ti", 0.5385, 0.5645, 0.7068], ["O", 0.2795, 0.257, 0.59], ["O", 0.1035, 0.6385, 0.3373], ["Zr", 0.5857, 0.6168, 0.3578], ["Zr", 0.4595, 0.4492, 0.5564], ["O", 0.8656, 0.4107, 0.3897], ["O", 0.939, 0.2084, 0.5688], ["Ti", 0.316, 0.8469, 0.8322], ["Zr", 0.3931, 0.9276, 0.5814], ["Ti", 0.0008, 0.8685, 0.6031], ["O", 0.715, 0.6642, 0.744], ["Zr", 0.0761, 0.1886, 0.6241], ["O", 0.5646, 0.2245, 0.4436], ["O", 0.6301, 0.2732, 0.7956], ["Ti", 0.5245, 0.2227, 0.7263], ["Zr", 0.7772, 0.7574, 0.4787], ["H", 0.1391, 0.9139, 0.2477], ["H", 0.4058, 0.0141, 0.2324], ["H", 0.4079, 0.6785, 0.3034], ["H", 0.7589, 0.4879, 0.2683], ["H", 0.914, 0.2655, 0.9025], ["H", 0.6781, 0.5524, 0.9037], ["H", 0.7004, 0.0081, 0.9093], ["H", 0.4693, 0.0888, 0.8823]]}, "definitions": "The barrier for holes is the channel's valence edge less the insulator's, and that for electrons is the insulator's conduction edge less the channel's. By our own rule, the glass's valence edge passes over one filled level for every 20 anions, which in oxides usually puts it 0.2 to 0.7 eV under the highest, and with nitrogen can put it further. Its conduction edge passes over up to as many empty levels that are spread over fewer than ten atoms.", "run_times": ["r²SCAN and HSE06 on the channel in our DFT code, 2 runs (3 to 12 atoms): 8 to 30 s each on 16 vCPUs (AMD EPYC, Intel Xeon).", "melt, quench and vibrations of the glass with PET-MAD, 6 runs (105 atoms): 2,204 to 2,506 s each on 4 vCPUs (AMD EPYC).", "r²SCAN relaxation of the glass in our DFT code, 6 runs (105 atoms): 229 to 558 s each on 16 vCPUs (AMD EPYC).", "levels of the glass in our DFT code, once with HSE06 and twice with dielectric-dependent PBE0, 6 runs (105 atoms): 241 to 384 s each on 16 vCPUs (AMD EPYC).", "melt and quench of the film with PET-MAD, 16 runs (123 atoms): 2,010 to 2,421 s each on 4 vCPUs (AMD EPYC).", "relaxation of the sheet on the film with PET-MAD and D3, 16 runs (159 atoms): 351 to 677 s each on 4 vCPUs (AMD EPYC, Intel Xeon).", "r²SCAN+rVV10 relaxation of the stack in our DFT code, 16 runs (159 atoms): 66 to 162 s each on 16 vCPUs (AMD EPYC, Intel Xeon)."]}